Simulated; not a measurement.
{"formula": "CaCu8Zn4", "space_group": "I4/mmm", "property": "relaxed structure and formation energy", "method": {"name": "r²SCAN", "program": "dft", "known_error": "On alloys and other crystals with few anions or none in our tests, it missed measured formation enthalpies by 0.05 eV per atom and volumes by 1.5% on average. Its competing phases and elements may have used any of our builds. Put on one zero, their energies agreed within 0.13 meV per atom in nine of ten, but about one magnetic run in fifty ended in another state."}, "notes": ["A learned potential took the relaxation's first steps, and DFT finished it. No distortion of lower symmetry was looked for, except any that an order of spins or orbitals brings, so the crystal may be unstable against one.", "The hull is built from a list of measured and predicted phases of these elements, in the same method. Most of those were relaxed by a learned potential and then loosely by DFT, which in a few left the potential's cell as it was.", "In our tests the cohesive energies of 22 transition metals missed by 0.4 eV per atom on average, and a compound carries its elements' errors in proportion.", "The states at the Fermi level are averaged over about 0.1 eV.", "A label such as Cu1 counts that element's sites, in the structure's order.", "The formation energy is relative to fcc Ca, fcc Cu and hcp Zn.", "Our list of phases has no other structure of this formula, so none was compared."], "values": {"formation_energy_eV_per_atom": -0.092, "energy_above_hull_meV_per_atom": 45, "cohesive_energy_eV_per_atom": 3.1, "band_gap_eV": 0.0, "states_at_fermi_level_per_eV_per_atom": 0.34, "unenhanced_sommerfeld_coefficient_mJ_per_K2_per_mol_of_atoms": 0.8, "density_g_per_cm3": 7.58, "volume_Å3_per_atom": 13.66, "magnetic_order": "none", "dimensions_of_bonding": 3, "is_polar": false, "nearest_neighbours_Å": {"Cu–Cu": 2.44, "Zn–Zn": 2.44, "Cu–Zn": 2.47, "Ca–Cu": 3.05}, "neighbours": {"Ca": "12 Cu (4 at 3.05 and 8 at 3.11 Å) and 8 Zn at 3.25 Å", "Cu1": "9 Cu at 2.44 to 2.98 Å, 4 Zn at 2.62 Å and 1 Ca at 3.05 Å", "Cu2": "4 Zn at 2.47 Å, 6 Cu (2 at 2.63, 2 at 2.68 and 2 at 2.74 Å) and 2 Ca at 3.11 Å [distorted icosahedron]", "Zn": "2 Zn at 2.44 Å, 8 Cu (4 at 2.47 and 4 at 2.62 Å) and 2 Ca at 3.25 Å [icosahedron]"}, "lowest_mixture_of_other_formulas": [{"formula": "Cu3Zn", "space_group": "Pm-3m", "share_of_atoms": 0.538, "formation_energy_eV_per_atom": -0.076, "structure_is_by_analogy": true}, {"formula": "Ca2Cu5Zn5", "space_group": "Pmmm", "share_of_atoms": 0.346, "formation_energy_eV_per_atom": -0.22, "structure_is_from": "Alexandria"}, {"formula": "Ca2Cu7Zn3", "space_group": "P2/m", "share_of_atoms": 0.115, "formation_energy_eV_per_atom": -0.181, "structure_is_by_analogy": true}], "energy_above_that_mixture_meV_per_atom": 45}, "structure": {"cell": {"a": 8.537, "c": 4.872}, "sites": [["Ca", "2a", 0, 0, 0], ["Cu", "8i", 0.3573, 0, 0], ["Cu", "8j", 0.2729, 0.5, 0], ["Zn", "8f", 0.25, 0.25, 0.25]], "relaxed_in": "r²SCAN", "before_relaxation": {"source": "a calculated one from the Alexandria database", "space_group": "I4/mmm", "cell": {"a": 8.613, "c": 4.991}, "sites": [["Ca", "2a", 0, 0, 0], ["Cu", "8i", 0.3567, 0, 0], ["Cu", "8j", 0.2763, 0.5, 0], ["Zn", "8f", 0.25, 0.25, 0.25]]}}, "notes_on_the_results": {"notes": ["No lower state came from starting with parallel spins."]}, "run_times": {"relaxation_and_ground_state": ["The learned potential PET-MAD, first guess at the structure, which DFT may not use (13 atoms): 8 s on 4 vCPUs (Intel Xeon).", "r²SCAN single point, 5 runs (13 atoms): from 13 s (48 k-points, spin-polarised) to 36 s (160 k-points, spin-polarised, light settings) on 4 vCPUs (Intel Xeon), summing to 2.0 min.", "r²SCAN relaxation, 2 runs (13 atoms): 9 s (256 k-points, 5 steps) and 28 s (500 k-points, 4 steps) on 16 vCPUs.", "r²SCAN single point with band energies (13 atoms, 256 k-points, bands at 140 k-points): 14 s on 16 vCPUs (Intel Xeon).", "Together these used 22 vCPU-minutes."]}}